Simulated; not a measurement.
{"formula": "Cs4Bi2MnCl12", "space_group": "R-3m", "property": "lattice thermal conductivity", "of": {"temperature_K": 600}, "method": {"name": "the phonons' Boltzmann equation with three-phonon, four-phonon and isotope scattering but none by spins, and wave-like tunnelling between branches, on forces from r²SCAN+U+rVV10", "program": "The DFT code, phono3py 4.13 and FourPhonon 1.3, with our own scripts for the force constants", "known_error": "Our test against measurement left out runs that failed such a check."}, "notes": ["The crystal is taken as perfectly ordered, and any mixing of its elements on one kind of site, as in a solid solution, would usually lower the conductivity, and greatly if their masses differ widely.", "An element's sites are numbered in the order in which the structure lists them.", "Wavevectors q are in the reciprocal axes of the conventional cell.", "The vibrations are calculated without spin–orbit coupling, which can shift them with such heavy atoms.", "The remaining notes are on the crystal's structure and ground state.", "In our tests on five chlorides and bromides, the gap in r²SCAN with a U was up to 1.5 eV too narrow.", "With spin–orbit coupling a gap in r²SCAN+U+rVV10 is usually too narrow, so it needn't be nearer the real one than the gap without.", "r²SCAN+U+rVV10 can choose the wrong magnetic order, or give one to a crystal that really has none."], "caution": "Some of these results are doubtful; see the notes after them.", "structure": {"cell": {"a": 7.474, "c": 36.689}, "sites": [["Cs", "6c", 0, 0, 0.1257], ["Cs", "6c", 0, 0, 0.3763], ["Bi", "6c", 0, 0, 0.2467], ["Mn", "3a", 0, 0, 0], ["Cl", "18h", 0.1586, 0.8414, 0.9605], ["Cl", "18h", 0.1664, 0.8336, 0.208]], "relaxed_in": "r²SCAN+U+rVV10 (U = 1.7 eV on Mn)", "starting_structure": "a calculated one from the Open Quantum Materials Database"}, "values": {}, "ground_state": {"method": "r²SCAN+U+rVV10", "program": "dft", "energy_above_hull_meV_per_atom": 0, "magnetic_order": "antiferromagnetic", "kind_of_order_is_decided_in_this_method": false}, "notes_on_the_results": {"notes": ["The conductivity isn't settled, since the fitted force constants miss the harmonic forces by 48.8%, where the limit is 15%. That is a failure of the fit, which in a magnet or a metal can come of the electrons changing their state as the atoms move.", "In displacements as large as thermal motion's at 600 K the cubic forces are 36.6% of the harmonic ones, and we trust force constants of the lattice at rest only up to 30%. Its phonons' widths are on average 18.7% of their frequencies, counting none as over 100%, where we trust this perturbation theory only up to 8%. The solution itself came to 0.27 W/(m K), as a mean over directions. That and the figures below may be far off, and count as no values. In our tests, crystals that were too anharmonic mostly came out at 0.4 to 0.9 times their measured conductivities, but CuI at 4 times. The force constants were fitted to the forces in 38 randomly displaced supercells, with Born charges found by perturbation theory with PBEsol+U, on the crystal as relaxed in that, with a U of 3.9 eV on Mn.", "By direction, the solution came to 0.29 W/(m K) in the plane of a and b, and 0.24 along c.", "The forces are those of the antiferromagnetic state that was calculated, at 0 K. Its spins then have less symmetry than the crystal, so the fit averages the force constants over their domains, and misses the harmonic forces by 48.8%. Heat that the spins carry is left out, and so is their scattering of phonons. That scattering would lower the lattice's part, above all where the spins are disordered. In our test at 300 K, MnF₂, MnO and MnTe, and NiO and Fe₂O₃ with a U, came out at 0.7 to 1.4 times their measured conductivities, but Cr₂O₃ at 3.4 times.", "The heat capacity is 1.32 MJ/(m³ K). In displacements as large as classical thermal motion's, the cubic forces are 37% of the harmonic ones. The strongest bonds set that figure, which says little of a loosely held atom. Over all the modes, most of which carry little heat, the phonons' widths are on average 18.7% of their frequencies. Four-phonon collisions make 2% of the scattering of those that carry the heat.", "Half of the heat is carried by phonons below 23 cm⁻¹, and nine tenths below 121, in a spectrum that reaches 299 and whose widest gap runs from 164 to 192. Half is carried by free paths of over 3.4 nm, in modes that hold 0.67% of the heat capacity. Half is carried by phonons that are faster than 1.4 km/s, and half by those that live longer than 2.4 ps. These medians follow whichever modes still carry the heat, so more scattering can raise them.", "By frequency, in steps of 25 cm⁻¹ from zero, the shares of the heat are 55, 22, 8, 3, 3, 0, 2, 1, 1 and 2%, with 3% above 250. By branch, counted from the lowest at each wavevector, the first 6 carry 23, 27, 23, 2, 1 and 0%, and the other 51 together 25%.", "These are the 8 modes with the largest shares of the heat on this mesh of 441 wavevectors, each with its number of equivalent wavevectors, its frequency, speed and lifetime, and their joint share: branch 3 at q = (1/7, 0, 0), ×6, 20 cm⁻¹, 2.6 km/s, 4.1 ps, 5.4%; branch 3 at q = (1/7, 0, 1/3), ×6, 22 cm⁻¹, 2.5 km/s, 4.1 ps, 4.3%; branch 2 at q = (1/7, 0, 0), ×6, 13 cm⁻¹, 1.7 km/s, 7.2 ps, 4.1%; branch 3 at q = (0, 1/7, 1/3), ×6, 22 cm⁻¹, 2.6 km/s, 3.2 ps, 3.5%; branch 1 at q = (1/7, 0, 0), ×6, 12 cm⁻¹, 1.6 km/s, 5.5 ps, 2.8%; branch 1 at q = (0, 1/7, 1/3), ×6, 13 cm⁻¹, 1.6 km/s, 6.3 ps, 2.8%; branch 2 at q = (0, 1/7, 1/3), ×6, 14 cm⁻¹, 1.7 km/s, 5.5 ps, 2.6%; branch 3 at q = (0, 0, 1/3), ×2, 9 cm⁻¹, 3.0 km/s, 12 ps, 2.2%. The modes nearest Γ also stand for the longer waves that the mesh misses, so their shares, and those of the lowest frequencies, depend on the mesh.", "It would be 1% higher without four-phonon scattering, the same with one isotope of each element, and the same by relaxation times, which treat every collision as resisting the flow. Tunnelling between modes gives 61% of it, or 0.16 W/(m K), which is left out of the shares of the heat above. Our own correction for the longest sound waves, which phono3py's mesh samples poorly, gives 5% of the conductivity. In grains of 100 nm, whose walls scatter every phonon, it is 0.27 W/(m K), or 100% as much. That includes 0.16 W/(m K) of tunnelling, which was calculated again with the walls' scattering added to the modes' widths. Of the heat in those grains, tunnelling aside, half is carried below 24 cm⁻¹ and nine tenths below 125, and the lowest three branches carry 71%. With tunnelling, the conductivity within such a grain is 0.28 W/(m K) along a, 0.28 along b and 0.23 along c. Tunnelling isn't calculated again for the mean values without four-phonon scattering and with one isotope of each element, but is held at 0.16 W/(m K).", "By the fitted force constants, the lowest optical mode at Γ is 35 cm⁻¹, with 51% of its kinetic energy on Cl (49% on Cl1), 38% on Cs (20% on Cs2 and 18% on Cs1) and 11% on Bi; and the lowest mode of the waves that double the cell, at q = (0, 0, 3/2), is 18 cm⁻¹, moving the atoms mostly perpendicular to c, with 37% of its kinetic energy on Cs (25% on Cs2 and 12% on Cs1), 31% on Bi and 28% on Cl (18% on Cl1 and 10% on Cl2). Under 40 cm⁻¹ the fit can be off by tens of cm⁻¹, and can hide a weak instability. A mode can be low because its atoms are heavy, so these shares needn't show which atom is held most loosely.", "At 600 K its phonons are strongly damped. Heat then also shifts their frequencies, which is left out, and can change the value by a third or more.", "A separate calculation of its harmonic spectrum, by frozen waves, found no imaginary mode at its own wavevectors.", "The remaining notes are on the crystal's structure and ground state.", "The magnetic order is undecided, since the lowest states are too close to rank with confidence. The spins lie 7.5 Å or more apart and hardly couple, so they would be paramagnetic at all but the lowest temperatures.", "The gap depends on the order: in r²SCAN+U+rVV10 and on the same k-points, another state, with a net moment of 5.0 μB per formula unit, has a gap that is 0.14 eV narrower.", "The ground state's band edges weren't searched for again with spin–orbit coupling, so its gap with that may be too wide."]}, "run_times": {"this_property": ["Drawing of randomly displaced supercells: 3 s on 4 vCPUs (AMD EPYC).", "r²SCAN+U+rVV10 single point, 42 runs (spin-polarised): from 20 s (114 atoms, 1 k-point) to 1.8 min (190 atoms, 2 k-points) on 16 vCPUs (AMD EPYC), summing to 35 min.", "PBEsol+U single point, 2 runs (38 atoms, spin-polarised): 8 s (9 k-points) and 21 s (36 k-points) on 16 vCPUs (AMD EPYC).", "PBEsol+U relaxation (38 atoms, 9 k-points, spin-polarised, 9 steps): 28 s on 16 vCPUs (AMD EPYC).", "PBEsol+U single point with band energies, 2 runs (38 atoms, 36 k-points, spin-polarised): 60 s (bands at 37 k-points) and 60 s (bands at 43 k-points) on 16 vCPUs (AMD EPYC).", "PBEsol+U DFPT permittivity and Born charges with their ground state (38 atoms, 9 k-points, further k-points of its own for the field's response, spin-polarised): 1.8 min on 16 vCPUs (AMD EPYC).", "phono3py and FourPhonon, phonon Boltzmann transport with three-phonon scattering and randomly sampled four-phonon processes, after a fit of force constants to given forces (19 atoms, 441 three-phonon q-points): 5.8 min on 16 vCPUs (AMD EPYC).", "Together these used 12 vCPU-hours."]}}